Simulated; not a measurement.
{"formula": "YPdPt4Al2", "space_group": "I4/mmm", "property": "plasma frequency and Fermi velocity", "method": {"name": "r²SCAN", "program": "The DFT code and BoltzTraP2 26.3.1", "known_error": "In our tests on 28 metals, its plasma frequencies missed the measured ones by 13% in the median and were mostly too high, most of all in the magnets Fe and FeSn, at 1.7 and 2.6 times the measured."}, "notes": ["BoltzTraP2 interpolated the bands from 161 irreducible k-points. The sums over the Fermi surface are at 300 K, without spin–orbit coupling. The plasma frequency is Drude's, unscreened. All electrons are taken to have one mean free path λ, which isn't calculated. Correlations that make electrons heavier are left out."], "structure": {"cell": {"a": 4.09, "c": 15.087}, "sites": [["Y", "2a", 0, 0, 0], ["Pd", "2b", 0, 0, 0.5], ["Pt", "8g", 0, 0.5, 0.1442], ["Al", "4e", 0, 0, 0.2525]], "relaxed_in": "r²SCAN", "starting_structure": "a calculated one, made by putting other elements into a structure from the Materials Project or the Crystallography Open Database and relaxing it with the learned potential PET-OMat"}, "values": {"plasma_frequency_eV": 4.22, "rms_fermi_velocity_1e5_m_per_s": 7.45, "resistivity_times_mean_free_path_1e-16_ohm_m2": 22.8, "lowest_plasma_frequency_eV": 4.02, "highest_plasma_frequency_eV": 4.32, "resistivity_times_mean_free_path_along_best_axis_1e-16_ohm_m2": 22.3, "resistivity_times_mean_free_path_along_worst_axis_1e-16_ohm_m2": 24.0}, "ground_state": {"method": "r²SCAN", "program": "dft", "energy_above_hull_meV_per_atom": 0, "magnetic_order": "none"}, "notes_on_the_results": {"notes": ["The plasma frequency is 4.32 eV in the ab plane and 4.02 along c, with a root mean square of 4.22. On their own k-mesh, these sums have 0.19 states per eV and atom at the Fermi level.", "The resistivity times λ is 22.3 × 10⁻¹⁶ Ω m² in the ab plane and 24.0 along c, with a harmonic mean of 22.8."]}, "run_times": {"this_property": ["r²SCAN single point with band energies, 2 runs (8 atoms, 400 k-points): 12 s (bands at 65 k-points) and 16 s (bands at 161 k-points) on 4 vCPUs (AMD EPYC).", "r²SCAN single point with band energies (8 atoms, 400 k-points, bands at 320 k-points): 14 s on 16 vCPUs (AMD EPYC).", "BoltzTraP2, band interpolation and Boltzmann transport, 2 runs (8 atoms, 5 bands): 8 s (161 irreducible k-points) and 11 s (65 irreducible k-points) on 4 vCPUs (AMD EPYC).", "Together these used 6.9 vCPU-minutes."]}}